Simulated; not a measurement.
{"formula": "Ru4Al3B2", "space_group": "P4/mmm", "property": "Seebeck coefficient against doping and temperature", "of": {"carriers": "holes"}, "method": {"name": "Boltzmann equation at a constant relaxation time, on r²SCAN's bands with spin–orbit coupling", "program": "The DFT code and BoltzTraP2 26.3.1", "known_error": "In our tests on six undoped semimetals at 300 K, it had the wrong sign in four, and missed the measured coefficients by 9 to 177 μV/K. In later tests with the DFT code on ScAs and WSi₂, whose bands overlap by over 1 eV, it had the right signs, and missed their small coefficients by up to 7 μV/K. Our only test on a doped crystal whose bands overlap by over 0.1 eV in r²SCAN was Cu₃SbSe₄, which is really a semiconductor, and there it missed measured coefficients by up to 340 μV/K. Our checks add no k-points between the lines that a note describes, so a value can occasionally be off by several times what they show, above all where many bands cross near an edge, as in a supercell."}, "notes": ["Each mass is that of one parabolic band with as many holes and the same conductivity or Seebeck coefficient. Those are of the holes alone, and count the undoped crystal's own among them.", "The values without an axis are for grains of all orientations side by side.", "While one sign of carrier conducts, the coefficient depends on how the relaxation time changes with energy, and not on its length. The second set of values has scattering in proportion to the density of states, which in doped crystals missed measurements by more, nearly always falling short, and sometimes had the wrong sign. Among undoped semimetals it had the measured sign in CoSi, NbP, NbAs, TaAs and ScAs, but on r²SCAN's bands not in Fe₂VAl.", "Doping only moves the Fermi level in the static crystal's bands, which is crude at 10²¹ per cm³. Phonon drag and polarons are left out, and whether the crystal can be so doped or so heated isn't calculated."], "caution": "Some of these results are doubtful; see the notes after them.", "values": {"net_doping_per_cm3": [1e+18, 1e+19, 1e+20, 1e+21], "seebeck_coefficient_microvolt_per_K": {"300 K": [1, 1, 1, 0], "600 K": [4, 4, 4, 4], "900 K": [8, 8, 8, 8]}, "seebeck_coefficient_with_scattering_by_density_of_states_microvolt_per_K": {"300 K": [-1, -1, -2, -1], "600 K": [-8, -8, -8, -3], "900 K": [-18, -17, -17, -14]}, "seebeck_coefficient_by_axis_microvolt_per_K": {"a": {"300 K": [-1, -1, -1, -1], "600 K": [6, 6, 6, 4], "900 K": [12, 12, 12, 10]}, "c": {"300 K": [3, 3, 3, 1], "600 K": [3, 3, 3, 3], "900 K": [4, 4, 4, 5]}}, "conductivity_over_relaxation_time_1e18_per_ohm_m_s": {"300 K": [210, 210, 210, 210], "600 K": [210, 210, 210, 210], "900 K": [210, 210, 210, 210]}, "conductivity_over_relaxation_time_by_axis_1e18_per_ohm_m_s": {"a": {"300 K": [150, 150, 150, 150], "600 K": [150, 150, 150, 150], "900 K": [150, 150, 150, 150]}, "c": {"300 K": [330, 330, 330, 340], "600 K": [330, 330, 330, 340], "900 K": [340, 340, 340, 340]}}, "undoped_seebeck_coefficient_microvolt_per_K": {"300 K": 1, "600 K": 4, "900 K": 8}, "undoped_seebeck_coefficient_with_scattering_by_density_of_states_microvolt_per_K": {"300 K": -1, "600 K": -8, "900 K": -18}, "undoped_seebeck_coefficient_by_axis_microvolt_per_K": {"a": {"300 K": -1, "600 K": 6, "900 K": 12}, "c": {"300 K": 3, "600 K": 3, "900 K": 4}}, "undoped_conductivity_over_relaxation_time_1e18_per_ohm_m_s": {"300 K": 210, "600 K": 210, "900 K": 210}, "undoped_conductivity_over_relaxation_time_by_axis_1e18_per_ohm_m_s": {"a": {"300 K": 150, "600 K": 150, "900 K": 150}, "c": {"300 K": 330, "600 K": 330, "900 K": 340}}, "undoped_carriers_of_each_sign_per_cm3": {"300 K": 4.2e+21, "600 K": 4.1e+21, "900 K": 4.2e+21}, "fermi_level_below_the_valence_band_top_eV": {"300 K": [1.16, 1.16, 1.16, 1.2], "600 K": [1.15, 1.15, 1.16, 1.2], "900 K": [1.15, 1.15, 1.15, 1.2]}, "conductivity_mass_in_electron_masses": {"300 K": [0.89, 0.89, 0.9, 0.97], "600 K": [0.89, 0.89, 0.9, 0.96], "900 K": [0.9, 0.9, 0.91, 0.97]}, "seebeck_mass_in_electron_masses": {"300 K": [0.67, 0.67, 0.68, 0.8], "600 K": [0.81, 0.81, 0.81, 0.84], "900 K": [0.84, 0.84, 0.84, 0.89]}, "highest_power_factor_over_relaxation_time_1e10_W_per_m_K2_s": {"300 K": null, "600 K": 0.38, "900 K": null}, "doping_at_that_power_factor_per_cm3": {"300 K": null, "600 K": 1e+17, "900 K": null}, "seebeck_coefficient_at_that_power_factor_microvolt_per_K": {"300 K": null, "600 K": 4, "900 K": null}, "overlap_of_these_bands_eV": 1.9}, "structure": {"cell": {"a": 8.484, "c": 2.926}, "sites": [["Ru", "4j", 0.3239, 0.3239, 0], ["Ru", "4l", 0.2551, 0, 0], ["Al", "1b", 0, 0, 0.5], ["Al", "1d", 0.5, 0.5, 0.5], ["Al", "4o", 0.1536, 0.5, 0.5], ["B", "4k", 0.1942, 0.1942, 0.5]], "relaxed_in": "r²SCAN", "starting_structure": "a calculated one from the Materials Project"}, "ground_state": {"method": "r²SCAN", "program": "dft", "energy_above_hull_meV_per_atom": 0, "magnetic_order": "none"}, "notes_on_the_results": {"notes": ["The undoped crystal's own electrons and holes change the coefficient by 10 μV/K or more up to 10²¹ per cm³ at 300 K, up to 10²¹ at 600 K and up to 10²¹ at 900 K, and the second set's often at heavier doping and lower temperature too. Those values hang on the overlap, and on giving electrons and holes the same relaxation time. r²SCAN can close a real gap. HSE06 gives these bands no gap.", "The bands have an overlap of 1.90 eV, against an overlap of 1.82 eV without spin–orbit coupling. A narrow gap or an overlap can change much with the method, and these results with it.", "Within 0.3 eV of their top, the valence bands have maxima at A (one valley). Valleys with a barrier of under 15 meV between them count as one. Where two bands cross, the interpolation can make the crossing look like a valley.", "The sums count the calculated bands' states within 1.2 eV of the band edges, with BoltzTraP2's limit on the Fermi function's argument (fd._FD_XMAX) set to 60. For the second set, our script finds the mean squared velocity at each energy in bins of 0.005 meV, on up to eight randomly shifted k-meshes.", "BoltzTraP2 interpolated the bands from 2,419 k-points that symmetry leaves distinct, and misses further points in and around the overlap by about 3 meV. The crystal's lattice planes lie up to 8.5 Å apart, so each k-point near a band edge was put on a line of 16 across the zone, at right angles to those planes. As a check, the sums were repeated with lines of half as many, and on a coarser mesh of the interpolated bands, each time with other random shifts. That changes the given tables of Seebeck coefficients and conductivities by 1% or less, with a coefficient's size taken as at least 86 μV/K and at most 500. Any that it changes by over 5%, or doesn't give, is null, as is an axis's coefficient wherever its conductivity is. So is any mass or power factor that rests on one, or itself changes by over 10%, or whose best doping isn't settled.", "If the real crystal has a gap, even HSE06 may leave it too narrow or closed, since the structure was relaxed without one, which can move the bonds that set it.", "The undoped values hang on the overlap, and the coefficient above all on the assumption that electrons and holes have the same relaxation time. At 300, 600 and 900 K the two sets disagree even in its sign, so the bands alone don't settle it.", "The highest power factor is sought among the dopings of 10¹⁷ to 10²¹ per cm³ that give the coefficient the carriers' own sign, and leave the Fermi level within 0.5 eV of the overlap. At 600 K it is still rising at one of those limits. At 600 K its coefficient is under 100 μV/K in size, so the carriers' own conduction of heat would leave a poor thermoelectric."]}, "run_times": {"this_property": ["r²SCAN+SOC single point with band energies, 6 runs (18 atoms, 252 k-points): from 25 s (bands at 36 k-points) to 64 s (bands at 174 k-points) on 16 vCPUs (AMD EPYC), summing to 4.8 min.", "r²SCAN+SOC single point with band energies, 8 runs (18 atoms, 252 k-points): from 89 s (bands at 216 k-points) to 4.1 min (bands at 217 k-points) on 16 vCPUs (Intel Xeon), summing to 19 min.", "BoltzTraP2, band interpolation and Boltzmann transport, 3 runs (18 atoms, 25 bands): from 1.7 min to 3.8 min (both of those: 2,419 irreducible k-points) on 4 vCPUs, summing to 7.3 min.", "BoltzTraP2, band interpolation and search for valleys (18 atoms, 25 bands, 693 irreducible k-points): 16 s on 4 vCPUs (AMD EPYC).", "Together these used 7.0 vCPU-hours."]}}